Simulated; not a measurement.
{"formula": "Mg2SiO4", "space_group": "Pnma", "property": "the elastic constants, and the bulk, shear and Young's moduli, in a hybrid", "method": {"name": "small strains in a hybrid, starting from the crystal as relaxed in PBE0", "program": "dft", "run_in": "PBE0", "as_run": ["The DFT code strained the relaxed crystal in PBE0. Its stresses are corrected for a coarse k-mesh by runs of r²SCAN."], "in_general": "The crystal is strained slightly along each independent direction, in the hybrid that relaxed it and its own magnetic order. Each cell's atoms are relaxed on a coarse k-mesh, and r²SCAN's change of stress on a fine one corrects for that, except in a magnetic or correlated insulator, or where a strain nearly closes r²SCAN's gap. The moduli are Hill's means at 0 K. The DFT code relaxes the crystal and each strained cell's atoms, and gives the stresses. Our own scripts combine them and fit the constants."}, "notes": ["The DFT code strained the relaxed crystal in PBE0. Its stresses are corrected for a coarse k-mesh by runs of r²SCAN."], "structure": {"cell": {"a": 10.201, "b": 5.977, "c": 4.75}, "sites": [["Mg", "4a", 0, 0, 0], ["Mg", "4c", 0.2229, 0.25, 0.4917], ["Si", "4c", 0.4063, 0.25, 0.9259], ["O", "4c", 0.0531, 0.25, 0.722], ["O", "4c", 0.4085, 0.25, 0.2657], ["O", "8d", 0.1627, 0.533, 0.277]], "relaxed_in": "PBE0", "starting_structure": "a measured one from the Crystallography Open Database"}, "values": {"bulk_modulus_in_GPa": 130, "shear_modulus_in_GPa": 81, "Young's_modulus_in_GPa": 202}, "notes_on_the_results": {"notes": ["Elastic constants in GPa (atoms relaxed under strains of about 1%, x along a and y in the plane of a and b): C₁₁ = 202, C₁₂ = 73.0, C₁₃ = 67.9, C₂₂ = 237, C₂₃ = 70.2, C₃₃ = 330, C₄₄ = 81.6, C₅₅ = 80.8, C₆₆ = 66.6.", "A polycrystal, by Hill's mean: bulk modulus 130 GPa, shear modulus 81.4 GPa, Young's modulus 202 GPa, Poisson's ratio 0.24.", "Held at the hybrid's lattice and not its own, and with its atoms relaxed, r²SCAN gives a bulk modulus of 131 GPa and a shear modulus of 83.4 GPa."]}, "run_times": {"this_calculation": ["r²SCAN relaxation in a fixed cell for the elastic constants, 7 runs (28 atoms, 90 k-points): from 12 s (4 steps) to 16 s (5 steps) on 16 vCPUs (AMD EPYC), summing to 99 s.", "PBE0 relaxation in a fixed cell for the elastic constants, 6 runs (28 atoms, 18 k-points, 3 steps): 16 to 28 s each on 16 vCPUs, summing to 2.1 min.", "r²SCAN single point for the elastic constants, 6 runs (28 atoms, 18 k-points): 5 to 11 s each on 4 vCPUs, summing to 51 s.", "r²SCAN single point for the elastic constants, 6 runs (28 atoms, 90 k-points): 5 to 9 s each on 16 vCPUs, summing to 42 s.", "Together these used 75 vCPU-minutes."]}}